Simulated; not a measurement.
{"formula": "CaB4O7", "space_group": "P2_1/c", "property": "relaxed structure and ground state", "method": {"name": "optB86b-vdW", "program": "VASP 6.6.1", "in_general": "The crystal is relaxed with density functional theory in VASP, a plane-wave PAW code, using optB86b-vdW, a nonlocal van der Waals functional, with spin. DFT starts from a learned potential's guess (PET-MAD or PET-OMat) where that lies near the starting structure, and from the starting structure too where the guess goes far. A few collinear magnetic orders are tried wherever a moment survives, and the relaxation keeps the starting symmetry unless such an order lowers it. All this is at 0 K, for perfectly ordered crystals, without zero-point energy, spin–orbit coupling or a Hubbard U. VASP gives the energies, forces and stresses, and our own optimiser moves the atoms and the cell, with the stress corrected for the finite cutoff."}, "values": {"volume_Å3_per_atom": 9.86, "density_g_per_cm3": 2.74, "formation_energy_eV_per_atom": -2.745, "band_gap_eV": 5.79, "least_direct_gap_eV": 5.79, "magnetic_order": "none"}, "structure": {"cell": {"a": 7.788, "b": 9.898, "c": 14.425, "beta": 121.68}, "sites": [["Ca", "4e", 0.0162, 0.1188, 0.3472], ["Ca", "4e", 0.3645, 0.0811, 0.0672], ["B", "4e", 0.0828, 0.5674, 0.6798], ["B", "4e", 0.1221, 0.7089, 0.5481], ["B", "4e", 0.2234, 0.106, 0.802], ["B", "4e", 0.2289, 0.1807, 0.2106], ["B", "4e", 0.2746, 0.6721, 0.8662], ["B", "4e", 0.2912, 0.5853, 0.0339], ["B", "4e", 0.3072, 0.106, 0.6549], ["B", "4e", 0.4357, 0.7062, 0.5401], ["O", "4e", 0.0139, 0.1468, 0.9285], ["O", "4e", 0.0707, 0.0218, 0.8012], ["O", "4e", 0.119, 0.6523, 0.0413], ["O", "4e", 0.1503, 0.2512, 0.262], ["O", "4e", 0.2013, 0.0486, 0.1781], ["O", "4e", 0.2184, 0.5755, 0.9144], ["O", "4e", 0.2187, 0.6698, 0.7588], ["O", "4e", 0.257, 0.6354, 0.5365], ["O", "4e", 0.2731, 0.0342, 0.7255], ["O", "4e", 0.3139, 0.0545, 0.5701], ["O", "4e", 0.3259, 0.2467, 0.6667], ["O", "4e", 0.3856, 0.7178, 0.4254], ["O", "4e", 0.3996, 0.1082, 0.9118], ["O", "4e", 0.47, 0.6655, 0.0921]], "relaxed_in": "optB86b-vdW", "starting_structure": "a measured one from the Crystallography Open Database", "before_relaxation": {"space_group": "P2_1/c", "cell": {"a": 7.85, "b": 9.95, "c": 14.381, "beta": 120.96}, "sites": [["Ca", "4e", 0.0176, 0.1179, 0.3476], ["Ca", "4e", 0.3633, 0.0809, 0.0667], ["B", "4e", 0.083, 0.568, 0.681], ["B", "4e", 0.131, 0.709, 0.551], ["B", "4e", 0.221, 0.108, 0.802], ["B", "4e", 0.224, 0.18, 0.208], ["B", "4e", 0.278, 0.673, 0.869], ["B", "4e", 0.29, 0.586, 0.035], ["B", "4e", 0.303, 0.106, 0.654], ["B", "4e", 0.436, 0.707, 0.541], ["O", "4e", 0.008, 0.147, 0.926], ["O", "4e", 0.069, 0.025, 0.802], ["O", "4e", 0.121, 0.654, 0.044], ["O", "4e", 0.149, 0.25, 0.261], ["O", "4e", 0.197, 0.049, 0.178], ["O", "4e", 0.219, 0.577, 0.916], ["O", "4e", 0.221, 0.668, 0.761], ["O", "4e", 0.259, 0.637, 0.538], ["O", "4e", 0.272, 0.037, 0.725], ["O", "4e", 0.31, 0.054, 0.57], ["O", "4e", 0.317, 0.248, 0.663], ["O", "4e", 0.386, 0.719, 0.426], ["O", "4e", 0.397, 0.11, 0.912], ["O", "4e", 0.471, 0.665, 0.093]]}}, "measured": ["The calculation began from the structure of COD 1531019 (Zayakina and Brovkin, Kristallografiya, 1977)."], "notes_on_the_results": {"notes": ["Relaxed CaB₄O₇: space group P2_1/c, 96 atoms in the primitive cell, 9.86 Å³ per atom, 2.74 g/cm³", "Neighbours: Ca1 has 8 O at 2.34 to 2.88 Å. Ca2 has 8 O (7 at 2.26 to 2.53 and 1 at 3.06 Å) [1 more O at 3.33 Å]. B1, B3, B6 and B8 have 4 O at 1.43 to 1.55 Å. B2, B4, B5 and B7 have 3 O at 1.35 to 1.41 Å. O1 and O13 have 2 B at 1.41 to 1.55 Å (116 to 128° apart) and 2 Ca at 2.41 to 2.60 Å. O2, O4, O5, O6, O11 and O12 have 2 B at 1.37 to 1.52 Å (118 to 136° apart) and 1 Ca at 2.33 to 2.53 Å. O3 and O8 have 2 B (1 at 1.36 to 1.38 and 1 at 1.53 to 1.55 Å) (117 to 120° apart) and 1 Ca at 2.26 to 2.36 Å. O7 and O10 have 2 B at 1.35 to 1.48 Å (124 to 129° apart) and 1 Ca at 2.67 to 2.88 Å. O9 has 2 B at 1.38 and 1.52 Å (121° apart) and 2 Ca at 2.45 and 3.06 Å. O14 has 2 B at 1.43 Å (109° apart). The shortest Ca–B distance is 2.84 Å and Ca–Ca 3.89 Å.", "Formation energy: −2.745 eV per atom, from fcc Ca (space group Fm-3m), α-rhombohedral B (space group R-3m) and O₂ molecules.", "Magnetism: no moments survive from a start with parallel spins.", "Band gap (optB86b-vdW): 5.79 eV, direct, at Γ."]}, "run_times": {"this_calculation": ["The learned potential PET-MAD, first guess at the structure, which DFT may not use (96 atoms): 63 s on 4 vCPUs (AMD EPYC).", "VASP, optB86b-vdW single point, 2 runs (96 atoms): 9.5 min (6 k-points, spin-polarised, light settings) and 14 min (24 k-points) on 32 vCPUs (AMD EPYC).", "The learned potential PET-OMat, finite-difference Hessian to precondition DFT's relaxation (96 atoms): 59 s on 4 vCPUs (AMD EPYC).", "VASP, optB86b-vdW relaxation (96 atoms, 6 k-points, 5 steps): 24 min on 32 vCPUs (AMD EPYC).", "VASP, optB86b-vdW single point with band energies (96 atoms, 12 k-points, bands at 70 k-points): 83 min on 32 vCPUs (AMD EPYC).", "Together these used 70 vCPU-hours."]}}